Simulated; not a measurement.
{"material": "amorphous Ge₃₃Se₅₃Te₁₄", "nominal_atomic_percent": {"Ge": 33.0, "Se": 53.0, "Te": 14.0}, "how_its_cells_were_made": "A learned potential (a NEP) cooled 6 melts of about 100 atoms (starting temperature 1200 K) at 0.7 K/ps, under 0.3 GPa, and another, PET-MAD, annealed them. VASP, in r²SCAN+rVV10 without spin, then relaxed each glass's atoms and volume at 0 K. The melts were cooled under a load, which was chosen to bring six trial glasses near their measured densities. So fast a quench leaves more disorder than a real glass has, and the composition may really crystallise or unmix.", "cells": 6, "density": {"method": "The volume that VASP's r²SCAN+rVV10 gave after the learned potential's quench.", "known_error": "It was about 4% under the measured density in 32 chalcogenide glasses and films.", "g_per_cm3": 4.5}, "thermal_conductivity": {"method": "Calculated by the harmonic theory of Allen and Feldman, in r²SCAN+rVV10 without spin, by our plane-wave PAW DFT code. That relaxed each cell's atoms again at its volume, to 0.003 eV/Å, and found its force constants by perturbation theory, at 300 eV and Γ. They were interpolated to 4×4×4 wavevectors, with the long-ranged forces of the Born charges. A mode's diffusivity sums its couplings to the others by the heat flux, and we gave that sum's delta function a Gaussian's standard deviation of 0.38 to 0.39 meV, which is four spacings of the lower half of the modes. The modes have Bose–Einstein statistics, and the structure is frozen at every temperature. Anharmonicity, the long free paths of sound waves, any electrons' heat and a film's interfaces are left out.", "known_error": "It usually reads low, and it failed its check on changes. For about 35 chalcogenide glasses and films at room temperature, it gave a median of about 0.75 of the measured value, and 0.6 to 1.15 for eight in ten. Most bulk selenides read about 0.7, as did Ge₂Sb₂Te₅, the best-measured film, while one laboratory's films and two Te-rich glasses mostly read high. It followed the changes among bulk Ge–Ga–Se glasses, but among like tellurides it did worse than assuming none. Other temperatures are unchecked, and many such glasses soften or crystallise below 600 K.", "numerical_tests": "In tests on about ten chalcogenide cells, another k-point moved the value at 300 K by up to 4%, and the recommended 500 eV by about 1% at most. Leaving out the Born charges' forces lowered it by 2 to 6%. VASP's force constants, with our own sum, gave 7% more in one cell. Twice the atoms moved GeSe₂'s by −1 ± 3%.", "at_300_k_w_per_m_k": 0.147, "its_standard_error_over_the_cells": 0.004, "by_cell_at_300_k_w_per_m_k": {"1": 0.152, "2": 0.155, "3": 0.154, "4": 0.139, "5": 0.154, "6": 0.131}, "thermal_diffusivity_at_300_k_mm2_per_s": 0.116, "by_temperature_w_per_m_k": {"100 K": 0.131, "150 K": 0.14, "200 K": 0.144, "250 K": 0.146, "300 K": 0.147, "400 K": 0.149, "500 K": 0.149, "600 K": 0.15}}, "minimum_thermal_conductivity": {"method": "Cahill and Pohl's formula, for comparison, with the speeds of sound from Voigt's averages of VASP's r²SCAN+rVV10 elastic constants. For those a learned potential proposed how the ions follow a strain.", "known_error": "It reads high. For about 35 chalcogenides, the value at 300 K was a median 1.3 times the measured one, and 1.1 to 2.1 for eight in ten. Such cells' Young's moduli average about 14% under the measured ones, so the speeds are probably a little low.", "longitudinal_and_transverse_speeds_km_per_s": [2.26, 1.24], "at_300_k_w_per_m_k": 0.26, "at_high_temperature_w_per_m_k": 0.27}, "thermodynamics": {"method": "Our harmonic sums over the same r²SCAN+rVV10 modes of our DFT code, at constant volume.", "known_error": "They weren't checked against measurements. They leave out anharmonicity, expansion, the glass transition and the configurational entropy.", "heat_capacity_j_per_g_k": {"100 K": 0.206, "150 K": 0.246, "200 K": 0.265, "250 K": 0.276, "300 K": 0.282, "400 K": 0.289, "500 K": 0.292, "600 K": 0.294}, "vibrational_entropy_at_300_k_j_per_k_and_mole_of_atoms": 41.1, "zero_point_energy_mev_per_atom": 27.0}, "vibrations": {"method": "Our sums over the same harmonic r²SCAN+rVV10 modes and Allen–Feldman diffusivities of our DFT code, with the cells pooled. A participation ratio is 1 where all atoms share a mode's energy equally.", "known_error": "They weren't checked against measurements. In four cells of various glasses, VASP's wavenumbers agreed within about 5 cm⁻¹ (root mean square). So small a cell describes the lowest band poorly, and overstates a localised mode's participation ratio.", "columns": ["per cent of the modes", "their mean diffusivity in mm²/s", "per cent of the conductivity at 300 K", "their mean participation ratio at Γ", "per cent of the infrared intensity at Γ, by the Born charges of every cell"], "by_wavenumber_per_cm": {"0 to 20": [2.5, 0.464, 10.5, 0.36, 0.2], "20 to 40": [8.2, 0.287, 21.4, 0.4, 0.9], "40 to 60": [10.5, 0.215, 20.4, 0.44, 1.5], "60 to 80": [12.0, 0.164, 17.7, 0.46, 2.4], "80 to 100": [10.6, 0.122, 11.6, 0.42, 3.2], "100 to 120": [7.3, 0.089, 5.8, 0.39, 2.8], "120 to 140": [4.5, 0.054, 2.1, 0.26, 2.6], "140 to 160": [2.8, 0.02, 0.5, 0.15, 2.2], "160 to 180": [4.0, 0.016, 0.5, 0.11, 4.0], "180 to 200": [5.8, 0.021, 1.0, 0.14, 7.6], "200 to 220": [4.6, 0.018, 0.7, 0.11, 6.4], "220 to 240": [4.3, 0.018, 0.6, 0.09, 13.0], "240 to 260": [6.1, 0.049, 2.4, 0.18, 24.5], "260 to 280": [6.1, 0.043, 2.1, 0.2, 11.9], "280 to 300": [6.4, 0.034, 1.7, 0.16, 9.4], "300 to 320": [4.1, 0.025, 0.8, 0.11, 6.9], "320 to 340": [0.2, 0.007, 0.0, 0.04, 0.4]}}, "dielectric_response": {"method": "Perturbation theory in r²SCAN+rVV10 by our DFT code, on one shifted k-point, with the ions' part from the harmonic modes at Γ. One soft mode can dominate that part in a cell, so these are medians over every cell.", "known_error": "These weren't checked against measurements, and defect levels in a quenched cell's gap can inflate them. In 99 chalcogenide cells the electronic constant was a median 6% above that of a method in VASP, and the static one 9%. In cell 6, the program warned that the k-points may be too few for this response.", "electronic_dielectric_constant": 7.69, "static_dielectric_constant": 12.1, "mean_born_charges_e": {"Ge": 2.33, "Se": -1.37, "Te": -0.28}}, "run_times": ["r²SCAN+rVV10 relaxation, perturbation theory with a field and Allen–Feldman sums in our DFT code, 6 runs (100 atoms): 1,114 to 1,252 s each on 16 vCPUs (AMD EPYC)."]}